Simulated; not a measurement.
{"formula": "Li3Pr2(BO3)3", "space_group": "P2_1/c", "property": "relaxed structure and formation energy", "method": {"name": "r²SCAN", "program": "our DFT code", "known_error": "On compounds of trivalent lanthanides with 4f in the core in our tests, it missed measured volumes by 1.5% and five formation enthalpies by 0.1 eV per atom on average. Its competing phases and elements may have used any of our builds. Put on one zero, their energies agreed within 0.13 meV per atom in nine of ten, but about one magnetic run in fifty ended in another state."}, "notes": ["The hull is built from a list of measured and predicted phases of these elements, in the same method. Most of those were relaxed by a learned potential and then loosely by DFT, which in a few left the potential's cell as it was.", "A label such as Li1 counts that element's sites, in the structure's order.", "Our list of phases has no other structure of this formula, so none was compared.", "Pr is calculated as trivalent, with its 4f electrons held in the core, so their moment and levels are left out. Its PAW file is pslibrary's, regenerated with an added f projector that was set by agreement with VASP.", "Holding 4f in the core leaves false steps in formation energy from one lanthanide to the next. In our tests against measurement, and relative to La₂O₃, the sesquioxides in plain r²SCAN are bound too weakly by 0.4 eV for each Pr, 0.25 for Nd and 0.1 for Sm, and too strongly by up to 0.1 for Tb to Er and 0.2 for Tm. Gd's and Lu's, with 4f in the valence, are 0.15 and 0.2 too weak on that scale. The steps are smaller in alloys. The energy above the hull mostly cancels these steps. A frozen 4f shell overstates the lanthanides' contraction. In our r²SCAN tests against measured cells, insulators' volumes were typically 2% too large with Pr or Nd and 1 to 2% too small with Dy to Tm, against 0.5% too large with Y, La or Lu. Pr's filled 4f level can really lie above the anions' bands, and narrow the gap greatly. Pr₂O₃'s measured optical gap is 3.9 eV (quoted by Boust et al., arXiv:2110.00400), while in our test HSE06 gave 5.3 with Pr's 4f shell frozen.", "The gap in r²SCAN is usually too narrow, unless a real 4f level lies inside it."], "structure": {"cell": {"a": 5.818, "b": 14.176, "c": 9.401, "beta": 113.14}, "sites": [["Li", "4e", 0.081, 0.2149, 0.2901], ["Li", "4e", 0.0769, 0.6661, 0.0044], ["Li", "4e", 0.446, 0.1107, 0.2919], ["Pr", "4e", 0.1535, 0.0025, 0.8403], ["Pr", "4e", 0.4418, 0.6643, 0.8083], ["B", "4e", 0.116, 0.164, 0.0288], ["B", "4e", 0.2362, 0.0141, 0.4864], ["B", "4e", 0.3861, 0.6771, 0.4833], ["O", "4e", -0.0074, 0.6697, 0.6301], ["O", "4e", 0.1737, 0.5658, 0.8956], ["O", "4e", 0.1666, 0.0752, 0.0936], ["O", "4e", 0.177, 0.2426, 0.1214], ["O", "4e", 0.1888, 0.1017, 0.4184], ["O", "4e", 0.2874, 0.6698, 0.324], ["O", "4e", 0.3471, 0.0061, 0.645], ["O", "4e", 0.4078, 0.7377, 0.0561], ["O", "4e", 0.4546, 0.595, 0.5689]], "relaxed_in": "r²SCAN", "before_relaxation": {"source": "a measured one from the Crystallography Open Database", "space_group": "P2_1/c", "cell": {"a": 5.812, "b": 14.127, "c": 9.338, "beta": 113.48}, "sites": [["Li", "4e", 0.0424, 0.2094, 0.2695], ["Li", "4e", 0.0958, 0.6648, 0.0251], ["Li", "4e", 0.4311, 0.1124, 0.3012], ["Pr", "4e", 0.151, 0.0026, 0.839], ["Pr", "4e", 0.4414, 0.6646, 0.8088], ["B", "4e", 0.1263, 0.1642, 0.0327], ["B", "4e", 0.2417, 0.0174, 0.4842], ["B", "4e", 0.374, 0.6755, 0.4777], ["O", "4e", 0.0059, 0.6708, 0.6307], ["O", "4e", 0.1706, 0.5672, 0.8944], ["O", "4e", 0.1716, 0.0741, 0.0904], ["O", "4e", 0.1802, 0.2419, 0.1257], ["O", "4e", 0.1888, 0.1051, 0.4181], ["O", "4e", 0.3004, 0.6697, 0.3221], ["O", "4e", 0.3643, 0.0086, 0.6447], ["O", "4e", 0.419, 0.7376, 0.0572], ["O", "4e", 0.4532, 0.596, 0.5669]]}}, "values": {"formation_energy_eV_per_atom": -2.923, "energy_above_hull_meV_per_atom": 1, "band_gap_eV": 5.25, "gap_is_direct": false, "least_direct_gap_eV": 5.27, "density_g_per_cm3": 4.46, "volume_Å3_per_atom": 10.49, "magnetic_order_without_4f_moments": "none", "dimensions_of_bonding": 3, "is_polar": false, "nearest_neighbours_Å": {"B–O": 1.37, "Li–O": 1.92, "Pr–O": 2.44}, "neighbours": {"Li1": "5 O (4 at 1.92 to 2.08 and 1 at 2.77 Å) and 2 Li at 2.54 and 2.58 Å [1 more O at 2.88 Å]", "Li2": "6 O (4 at 1.96 to 2.15 and 2 at 2.74 to 2.76 Å) and 1 Li at 2.54 Å [1 more O at 2.92 Å]", "Li3": "6 O (2 at 1.99 to 2.00 and 4 at 2.25 to 2.56 Å, the nearest two 104° apart) [1 more O at 2.97 Å]", "Pr1 and Pr2": "9 O at 2.44 to 2.87 Å", "B1, B2 and B3": "3 O at 1.37 to 1.38 Å", "O1, O2, O3 and O7": "1 B at 1.38 Å, 1 Li at 1.92 to 2.00 Å and 2 Pr at 2.45 to 2.57 Å", "O4": "1 B at 1.37 Å, 3 Li (1 at 1.92, 1 at 1.97 and 1 at 2.56 Å) and 1 Pr at 2.44 Å", "O5": "1 B at 1.37 Å, 3 Li (1 at 1.96, 1 at 2.15 and 1 at 2.25 Å) and 2 Pr at 2.77 and 2.87 Å", "O6": "1 B at 1.38 Å, 3 Li (1 at 2.08, 1 at 2.37 and 1 at 2.76 Å) and 2 Pr at 2.54 and 2.59 Å", "O8": "1 B at 1.37 Å, 3 Li (1 at 2.06, 1 at 2.25 and 1 at 2.77 Å) and 2 Pr at 2.63 and 2.69 Å", "O9": "1 B at 1.38 Å and 3 Pr (1 at 2.47, 1 at 2.48 and 1 at 2.58 Å)"}, "shortest_distances_of_other_pairs_Å": {"Li–B": 2.58, "Pr–B": 2.88, "Li–Pr": 3.29, "Pr–Pr": 3.92}, "lowest_mixture_of_other_formulas": [{"formula": "PrBO3", "space_group": "Pnma", "share_of_atoms": 0.588, "formation_energy_eV_per_atom": -3.277, "structure_is_from": "the Materials Project"}, {"formula": "Li3BO3", "space_group": "P2_1/c", "share_of_atoms": 0.412, "formation_energy_eV_per_atom": -2.42, "structure_is_from": "the Materials Project"}], "energy_above_that_mixture_meV_per_atom": 1}, "measured": ["Measured at an unlisted temperature: a = 5.812 Å, b = 14.127 Å, c = 9.338 Å and β = 113.48° (Zhurnal Strukturnoi Khimii 18, 410, 1977; COD 1510930). The relaxed volume is 1.4% larger. In the measured cell, the relaxed fractional coordinates put every atom within 0.25 Å of its measured place. One Li atom's nearest Li in the measured crystal lies at 2.44 Å, and in the relaxed one those two lie 2.54 Å apart. Either the calculation or the measurement may be at fault, since published coordinates are often much less sure than the cell.", "Measured: volume 10.34 Å³/atom (diffraction)."], "notes_on_the_results": {"notes": ["DFT reaches this structure both by itself and after a learned potential has taken the relaxation's first steps. No distortion of lower symmetry was looked for, except any that an order of spins or orbitals brings, so the crystal may be unstable against one.", "Through its 5 O, Li1 shares faces with 2 Li, edges with 4 Pr, and corners with 3 Li (Li–O–Li 104 to 141°), 1 Pr and 5 B. Through its 6 O, Li2 shares faces with 1 Li and 1 Pr, edges with 1 Li, 3 Pr and 1 B, and corners with 4 Li (Li–O–Li 104 to 170°), 2 Pr and 4 B. Through its 6 O, Li3 shares faces with 1 Li and 1 Pr, edges with 1 Li, 3 Pr and 1 B, and corners with 3 Li (Li–O–Li 127 to 170°), 2 Pr and 4 B. Through its 9 O, Pr1 shares edges with 4 Li, 4 Pr and 3 B, and corners with 4 Li, 3 Pr and 3 B. Through its 9 O, Pr2 shares faces with 2 Li, edges with 6 Li, 2 Pr and 3 B, and corners with 1 Li, 5 Pr and 3 B. Through its 3 O, B1 shares edges with 2 Li and 1 Pr, and corners with 2 Li and 3 Pr. Through its 3 O, B2 shares edges with 2 Pr, and corners with 5 Li and 2 Pr. Through its 3 O, B3 shares edges with 3 Pr, and corners with 6 Li and 1 Pr.", "The formation energy is relative to bcc Li, double hcp Pr, α-rhombohedral B and O₂ molecules.", "The relaxed crystal is itself among the listed phases, one from the Materials Project, and the Materials Project or the COD lists a sample in its space group.", "No moments survive from a start with parallel spins.", "The band gap is indirect, from a point near k = (0.37, 0, −0.25) to a point near k = (0.35, 0, −0.5). At their nearest, the two edges' k-points lie 0.20 Å⁻¹ apart. The least direct gap lies at a point near k = (0.39, 0, −0.54). Here k is in the reciprocal axes of the conventional cell."]}, "run_times": {"relaxation_and_ground_state": ["The learned potential PET-OMat, first guess at the structure, which DFT may not use (68 atoms): 13 s on 4 vCPUs (Intel Xeon).", "Our DFT code, r²SCAN single point, 3 runs (68 atoms): from 17 s (12 k-points, spin-polarised) to 27 s (64 k-points) on 16 vCPUs (AMD EPYC), summing to 65 s.", "Our DFT code, r²SCAN relaxation, 2 runs (68 atoms, 12 k-points, 6 steps): 19 to 22 s each on 16 vCPUs (AMD EPYC).", "Our DFT code, r²SCAN single point with band energies, 4 runs (68 atoms, 12 k-points): from 14 s (bands at 10 k-points) to 29 s (bands at 48 k-points) on 16 vCPUs (AMD EPYC), summing to 87 s.", "Together these used 52 vCPU-minutes."]}}